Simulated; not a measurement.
{"material": "HfO2 with La on 3.12% of the cation sites, Gd on 3.12% of the cation sites and compensating vacancies on 1.56% of the O sites, stress-free", "wanted": "its permittivity, stiffness and piezoelectric constants", "series": ["HfO2 with 1 La on cation sites, 1 X on cation sites and 1 anion vacancy, in a cell of 32 formula units, stress-free: the element X changes", "Fluorite oxides with 1 La on cation sites, 1 Gd on cation sites and 1 anion vacancy, in a cell of 32 formula units, stress-free: the host changes", "HfO2 with 1 X on cation sites, 1 Gd on cation sites and 1 anion vacancy, in a cell of 32 formula units, stress-free: the element X changes", "HfO2 with n La on cation sites, n Gd on cation sites and n anion vacancies, in a cell of 32 formula units, stress-free: the number n changes"], "method": "Plane-wave PAW DFT in our DFT code, at 0 K, in a neutral periodic cell of 32 formula units, Hf30LaGdO63, with a smooth cutoff centred at 570 eV (510 in HSE06). Structures were searched with the learned potential PET-MAD, and relaxed on the forces of r²SCAN+rVV10. The cations are in one fixed quasi-random arrangement. Vacancies and guest anions are on the lowest sites that a search of each stress-free phase found. The search for the tetragonal phase leans against forms in which Hf and Zr lose their eighth bond, so such a form can lie lower. The cell's edges are relaxed and its angles held, but for the monoclinic one. The 4f shell of Gd is held in the core. Values in r²SCAN, PBEsol, LDA and HSE06 are each relaxed again in that functional, on its own lattice. Gaps are between the last filled and the first empty level on four k-points that include Γ, after a search for lower electronic states. Optical permittivities and Born charges are by perturbation theory, on k-points that our DFT code refines. The ions' harmonic response, the stiffness and the Berry phases are by finite differences on the k-point (¼, ¼, ¼), and in HSE06 on those four points.", "definitions": "Permittivities are relative and at fixed strain, stiffnesses are at fixed field, and piezoelectric constants are the proper ones. All are those of one domain, with no part from moving walls, hopping defects or a change of phase. Axes 1, 2 and 3 are x, y and z, which lie along or near each cell's a, b and c. In the polar phase a is the long axis, and c points along the polarisation as counted from the fluorite structure. The tetragonal phase has a cell like the fluorite's, and its fourfold axis is that of its largest shift, which is usually a. d33f is along c, with the plane across it clamped. A mean is a third of the trace. The effective polar frequency is that at which one vibration with all the Born charges' strength would give the ions' part of the permittivity. The shifts are means along axis 3, for a field or a strain along it, and linearity is tested only there. Coordinations are Hoppe's effective ones.", "known_errors": ["Mean errors of r²SCAN+rVV10 against measurements at room temperature, with marks that were set beforehand: monoclinic and polar fluorites' static permittivity, 17% on 4 values (mark 25%); bulk yttria-stabilised zirconia's static permittivity, 21% on 4 values (mark 20%) and 44% on 1 change with doping, which misses; doped tetragonal and cubic films' static permittivity, 41% on 6 values (mark 25%), which misses; yttria-stabilised zirconia's optical permittivity, 9% on 1 value (mark 10%).", "For HfO2 and its alloys alone, the sizes were off by these amounts: static permittivity −31 to +145% (8 values).", "For ZrO2 and its alloys alone, the sizes were off by these amounts: static permittivity −11 to +27% (6 values); optical permittivity +9% (1 value).", "Laboratories differ by up to about half on these permittivities. Stiffnesses, piezoelectric constants, strained films and uncompensated vacancies weren't checked against measurements.", "Against denser k-meshes, in one or two doped cells, the semilocal permittivities, stiffnesses and e33 moved by 0.2% at most, and the shears' e by under 2%, but the one k-point splits tetragonal HfO2's two equal principal values by up to 6%.", "In 16 polar cells VASP, along our DFT code's patterns of shifts, differed on average by 2.9% in the ions' part of ε33, 3.7% in e33 and 0.6% in C33.", "In 3 doped hafnias, the standard deviation between two or three quasi-random arrangements was 0 to 2% in the monoclinic phase's mean static permittivity, 1 to 5% in the polar one's, 18 to 39% in the tetragonal one's and 7 to 43% in e33.", "In 5 doped zirconias, the standard deviation between two or three quasi-random arrangements was 0 to 1% in the monoclinic phase's mean static permittivity, 1 to 10% in the polar one's, 2 to 7% in the tetragonal one's and 3 to 32% in e33."], "doubts": ["Some of these results are doubtful; see the notes after them."], "phases": {"polar orthorhombic (Pca2₁)": {"mean_static_permittivity": {"r²SCAN+rVV10": 21.5, "r²SCAN": 22.2, "PBEsol": 22.8, "LDA": 21.6, "HSE06": 21.5}, "static_permittivity_11_22_33": {"r²SCAN+rVV10": [19.4, 22.5, 22.6], "r²SCAN": [20.0, 23.4, 23.3], "PBEsol": [20.6, 24.4, 23.5], "LDA": [19.6, 23.1, 22.2], "HSE06": [19.2, 22.5, 22.7]}, "mean_optical_permittivity": {"r²SCAN+rVV10": 4.71, "r²SCAN": 4.68, "PBEsol": 5.11, "LDA": 5.13, "HSE06": 4.39}, "e33_C_per_m2": {"r²SCAN+rVV10": -1.52, "r²SCAN": -1.38, "PBEsol": -1.43, "LDA": -1.59, "HSE06": -1.38}, "e31_C_per_m2": {"r²SCAN+rVV10": -1.46, "r²SCAN": -1.71, "PBEsol": -1.42, "LDA": -1.16, "HSE06": -1.74}, "e32_C_per_m2": {"r²SCAN+rVV10": -1.6, "r²SCAN": -1.59, "PBEsol": -1.52, "LDA": -1.5, "HSE06": -1.53}, "e15_C_per_m2": {"r²SCAN+rVV10": -0.22, "r²SCAN": -0.28, "PBEsol": -0.21, "LDA": -0.13, "HSE06": -0.3}, "e24_C_per_m2": {"r²SCAN+rVV10": 0.58, "r²SCAN": 0.57, "PBEsol": 0.63, "LDA": 0.66, "HSE06": 0.49}, "d33_pm_per_V": {"r²SCAN+rVV10": -2.6, "r²SCAN": -2.0, "PBEsol": -2.5, "LDA": -3.1, "HSE06": -2.0}, "d31_pm_per_V": {"r²SCAN+rVV10": -2.0, "r²SCAN": -3.2, "PBEsol": -2.1, "LDA": -0.9, "HSE06": -3.5}, "d32_pm_per_V": {"r²SCAN+rVV10": -2.6, "r²SCAN": -2.4, "PBEsol": -2.5, "LDA": -2.5, "HSE06": -2.1}, "d15_pm_per_V": {"r²SCAN+rVV10": -2.4, "r²SCAN": -3.4, "PBEsol": -2.5, "LDA": -1.5, "HSE06": -3.7}, "d24_pm_per_V": {"r²SCAN+rVV10": 6.3, "r²SCAN": 6.3, "PBEsol": 7.3, "LDA": 7.3, "HSE06": 5.3}, "d33f_pm_per_V": {"r²SCAN+rVV10": -4.06, "r²SCAN": -3.66, "PBEsol": -3.98, "LDA": -4.26, "HSE06": -3.6}, "C11_C22_C33_GPa": {"r²SCAN+rVV10": [386, 380, 378], "r²SCAN": [364, 380, 381], "PBEsol": [367, 365, 364], "LDA": [403, 382, 375], "HSE06": [356, 388, 388]}, "C23_C13_C12_GPa": {"r²SCAN+rVV10": [123, 115, 148], "r²SCAN": [123, 107, 138], "PBEsol": [121, 113, 143], "LDA": [128, 129, 161], "HSE06": [123, 103, 135]}, "C44_C55_C66_GPa": {"r²SCAN+rVV10": [93, 90, 125], "r²SCAN": [91, 83, 120], "PBEsol": [86, 83, 118], "LDA": [91, 92, 127], "HSE06": [93, 81, 119]}, "Hill_bulk_and_shear_moduli_GPa": {"r²SCAN+rVV10": [212, 111], "r²SCAN": [206, 108], "PBEsol": [205, 104], "LDA": [221, 110], "HSE06": [205, 108]}, "gap_eV": {"r²SCAN+rVV10": 3.95, "r²SCAN": 3.99, "PBEsol": 3.48, "LDA": 3.45, "HSE06": 5.06}, "lattice_constants_A": {"r²SCAN+rVV10": [5.254, 5.036, 5.08], "r²SCAN": [5.269, 5.05, 5.096], "PBEsol": [5.249, 5.037, 5.078], "LDA": [5.203, 4.995, 5.033], "HSE06": [5.268, 5.055, 5.099]}, "what_explains_them_in_r²SCAN+rVV10": {"volume_per_cation_site_A3": 33.6, "density_g_per_cm3": 10.284, "by_element": {"La": {"coordination": 6.3, "bond_A": 2.399, "bader_charge_e": 2.12, "mean_born_charge_e": 4.24, "shift_against_O_pm_per_MV_per_cm": 0.87, "shift_against_O_pm_per_percent_of_strain": -2.22}, "Hf": {"coordination": 6.7, "bond_A": 2.129, "bader_charge_e": 2.73, "mean_born_charge_e": 5.18, "shift_against_O_pm_per_MV_per_cm": 0.74, "shift_against_O_pm_per_percent_of_strain": -1.05}, "Gd": {"coordination": 6.8, "bond_A": 2.291, "bader_charge_e": 2.21, "mean_born_charge_e": 4.03, "shift_against_O_pm_per_MV_per_cm": 0.85, "shift_against_O_pm_per_percent_of_strain": -1.89}, "O": {"coordination": 3.4, "bond_A": 2.134, "bader_charge_e": -1.37, "mean_born_charge_e": -2.6}}, "largest_shear_stress_that_the_held_shape_leaves_GPa": 0.3, "anions'_mean_polar_shift_A": 0.282, "vacancies'_and_guest_anions'_sites": [{"what": "anion vacancy", "bonded_sites": ["Hf", "Hf", "La"], "nearest_dopant_A": 2.0}], "effective_polar_frequency_per_cm": 301, "ions'_part_of_the_permittivity_33": {"linear": 17.9, "between fields of ±1 MV/cm": 17.9}, "with_the_ions_clamped": {"e33_C_per_m2": 0.58, "C33_GPa": 436}, "ions'_part_of_e33_C_per_m2": {"linear": -2.09, "between strains of ±0.5%": -2.1}}}, "tetragonal (P4₂/nmc)": {"mean_static_permittivity": {"r²SCAN+rVV10": 29.1, "r²SCAN": 30.8, "PBEsol": 31.3, "LDA": 28.1, "HSE06": 30.0}, "static_permittivity's_principal_values": {"r²SCAN+rVV10": [21.5, 31.9, 34.0], "r²SCAN": [21.9, 31.9, 38.6], "PBEsol": [22.9, 34.3, 36.7], "LDA": [22.0, 29.9, 32.4], "HSE06": [21.3, 30.2, 38.3]}, "mean_optical_permittivity": {"r²SCAN+rVV10": 4.71, "r²SCAN": 4.69, "PBEsol": 5.12, "LDA": 5.15, "HSE06": 4.4}, "Hill_bulk_and_shear_moduli_GPa": {"r²SCAN+rVV10": [153, 43]}, "gap_eV": {"r²SCAN+rVV10": 4.72, "r²SCAN": 4.71, "PBEsol": 4.17, "LDA": 4.17, "HSE06": 5.86}, "lattice_constants_A": {"r²SCAN+rVV10": [5.095, 5.093, 5.172], "r²SCAN": [5.107, 5.104, 5.195], "PBEsol": [5.092, 5.09, 5.166], "LDA": [5.049, 5.048, 5.111], "HSE06": [5.108, 5.104, 5.192]}, "share_of_Hf_and_Zr_with_eight_bonds_of_those_that_vacancies_allow": {"r²SCAN+rVV10": 0.3, "r²SCAN": 0.27, "PBEsol": 0.34, "LDA": 0.34, "HSE06": 0.27}, "what_explains_them_in_r²SCAN+rVV10": {"volume_per_cation_site_A3": 33.55, "density_g_per_cm3": 10.3, "by_element": {"La": {"coordination": 7.9, "bond_A": 2.484, "bader_charge_e": 2.15, "mean_born_charge_e": 4.2, "shift_against_O_pm_per_MV_per_cm": 0.64}, "Hf": {"coordination": 6.6, "bond_A": 2.132, "bader_charge_e": 2.73, "mean_born_charge_e": 5.22, "shift_against_O_pm_per_MV_per_cm": 0.68}, "Gd": {"coordination": 7.9, "bond_A": 2.34, "bader_charge_e": 2.22, "mean_born_charge_e": 4.06, "shift_against_O_pm_per_MV_per_cm": 0.71}, "O": {"coordination": 3.4, "bond_A": 2.141, "bader_charge_e": -1.37, "mean_born_charge_e": -2.61}}, "largest_shear_stress_that_the_held_shape_leaves_GPa": 0.9, "anions'_mean_tetragonal_shift_along_a_b_c_A": [0.07, 0.02, 0.19], "vacancies'_and_guest_anions'_sites": [{"what": "anion vacancy", "bonded_sites": ["Hf", "Hf", "Hf", "La"], "nearest_dopant_A": 2.1}], "effective_polar_frequency_per_cm": 250, "ions'_part_of_the_permittivity_33": {"linear": 17.4, "between fields of ±1 MV/cm": 17.4}}}, "monoclinic (P2₁/c)": {"mean_static_permittivity": {"r²SCAN+rVV10": 17.8, "r²SCAN": 18.2, "PBEsol": 18.7, "LDA": 17.9, "HSE06": 17.6}, "static_permittivity's_principal_values": {"r²SCAN+rVV10": [14.9, 18.7, 19.7], "r²SCAN": [15.4, 19.1, 20.2], "PBEsol": [15.7, 19.6, 20.9], "LDA": [14.9, 18.7, 20.0], "HSE06": [15.1, 18.3, 19.3]}, "mean_optical_permittivity": {"r²SCAN+rVV10": 4.56, "r²SCAN": 4.52, "PBEsol": 4.92, "LDA": 4.96, "HSE06": 4.23}, "Hill_bulk_and_shear_moduli_GPa": {"r²SCAN+rVV10": [173, 96]}, "gap_eV": {"r²SCAN+rVV10": 4.02, "r²SCAN": 4.07, "PBEsol": 3.53, "LDA": 3.48, "HSE06": 5.17}, "lattice_constants_A": {"r²SCAN+rVV10": [5.278, 5.112, 5.215], "r²SCAN": [5.316, 5.138, 5.213], "PBEsol": [5.292, 5.121, 5.205], "LDA": [5.234, 5.072, 5.169], "HSE06": [5.327, 5.153, 5.204]}, "what_explains_them_in_r²SCAN+rVV10": {"angles_deg": [90.0, 90.0, 98.9], "volume_per_cation_site_A3": 34.74, "density_g_per_cm3": 9.946, "by_element": {"La": {"coordination": 5.8, "bond_A": 2.359, "bader_charge_e": 2.13, "mean_born_charge_e": 4.32, "shift_against_O_pm_per_MV_per_cm": 0.67}, "Hf": {"coordination": 6.6, "bond_A": 2.125, "bader_charge_e": 2.72, "mean_born_charge_e": 5.12, "shift_against_O_pm_per_MV_per_cm": 0.53}, "Gd": {"coordination": 6.8, "bond_A": 2.277, "bader_charge_e": 2.2, "mean_born_charge_e": 3.97, "shift_against_O_pm_per_MV_per_cm": 0.47}, "O": {"coordination": 3.4, "bond_A": 2.132, "bader_charge_e": -1.36, "mean_born_charge_e": -2.57}}, "largest_shear_stress_that_the_held_shape_leaves_GPa": 0.2, "vacancies'_and_guest_anions'_sites": [{"what": "anion vacancy", "bonded_sites": ["Hf", "Hf", "La"], "nearest_dopant_A": 2.1}], "effective_polar_frequency_per_cm": 334, "ions'_part_of_the_permittivity_33": {"linear": 14.0, "between fields of ±1 MV/cm": 14.0}}}}, "changes": {"from": "HfO2, stress-free", "the polar phase's mean static permittivity": {"r²SCAN+rVV10": 0.6, "r²SCAN": 0.6, "PBEsol": 0.5, "LDA": 0.5, "HSE06": 0.7, "methods_agree_on_the_sign": "yes"}, "the polar phase's e33, in C/m²": {"r²SCAN+rVV10": -0.12, "r²SCAN": -0.11, "PBEsol": -0.09, "LDA": -0.12, "HSE06": -0.08, "methods_agree_on_the_sign": "yes"}, "the polar phase's d33 with its plane clamped, in pm/V": {"r²SCAN+rVV10": -0.64, "r²SCAN": -0.56, "PBEsol": -0.56, "LDA": -0.62, "HSE06": -0.49, "methods_agree_on_the_sign": "yes"}, "the tetragonal phase's mean static permittivity": {"r²SCAN+rVV10": -50.5, "r²SCAN": -91.3, "PBEsol": -54.1, "LDA": -28.1, "HSE06": -51.3, "methods_agree_on_the_sign": "yes"}, "the monoclinic phase's mean static permittivity": {"r²SCAN+rVV10": 0.5, "r²SCAN": 0.6, "PBEsol": 0.5, "LDA": 0.4, "HSE06": 0.6, "methods_agree_on_the_sign": "yes"}}, "r²SCAN+rVV10_structure_of_the_polar_phase": {"cell_A": [[10.507, 0.0, 0.0], [0.0, 10.072, 0.0], [0.0, 0.0, 10.159]], "fractional_positions": {"La": "0.9971 0.0121 0.9991", "Hf": "0.9824 0.9885 0.5015; 0.0150 0.7575 0.7522; 0.0161 0.7555 0.2494; 0.9840 0.4851 0.9989; 0.9821 0.4944 0.5010; 0.0148 0.2623 0.7431; 0.0097 0.2679 0.2695; 0.7646 0.9894 0.7464; 0.7653 0.9884 0.2507; 0.7359 0.7621 0.0025; 0.7327 0.7592 0.4990; 0.7654 0.4922 0.2484; 0.7287 0.2577 0.9984; 0.7291 0.2549 0.4986; 0.4814 0.9896 0.0017; 0.4812 0.9870 0.5007; 0.5175 0.7602 0.7533; 0.5160 0.7579 0.2505; 0.4880 0.4941 0.9995; 0.4838 0.4890 0.4991; 0.5153 0.2555 0.7464; 0.5158 0.2568 0.2498; 0.2645 0.9863 0.7526; 0.2645 0.9878 0.2550; 0.2358 0.7529 0.0000; 0.2316 0.7572 0.5016; 0.2669 0.4940 0.7458; 0.2670 0.4906 0.2485; 0.2521 0.2646 0.9885; 0.2350 0.2560 0.4980", "Gd": "0.7606 0.4932 0.7506", "O": "0.8655 0.8575 0.8735; 0.8811 0.8509 0.6247; 0.8675 0.8546 0.3769; 0.8786 0.8459 0.1307; 0.9432 0.5904 0.8279; 0.8199 0.5920 0.5537; 0.9357 0.5839 0.3144; 0.8146 0.5835 0.0647; 0.8772 0.3384 0.8821; 0.8847 0.3504 0.6187; 0.8644 0.3547 0.3772; 0.8864 0.3491 0.1294; 0.9299 0.0890 0.7859; 0.8106 0.0821 0.5538; 0.9381 0.0861 0.3054; 0.8039 0.0934 0.0739; 0.6139 0.9047 0.8779; 0.6295 0.8922 0.6252; 0.6149 0.8933 0.3758; 0.6310 0.8955 0.1270; 0.6794 0.6759 0.8273; 0.5686 0.6551 0.5735; 0.6830 0.6602 0.3175; 0.5662 0.6607 0.0725; 0.6085 0.3857 0.8785; 0.6236 0.3850 0.6175; 0.6160 0.3942 0.3718; 0.6347 0.3933 0.1248; 0.6813 0.1595 0.8162; 0.5643 0.1523 0.5704; 0.6810 0.1589 0.3182; 0.5560 0.1604 0.0692; 0.3689 0.8542 0.8770; 0.3798 0.8547 0.6274; 0.3661 0.8514 0.3771; 0.3846 0.8558 0.1263; 0.4354 0.5901 0.8203; 0.3181 0.5893 0.5677; 0.4318 0.5866 0.3163; 0.3154 0.5828 0.0687; 0.3697 0.3590 0.8676; 0.3811 0.3525 0.6209; 0.3652 0.3533 0.3708; 0.3874 0.3559 0.1213; 0.4214 0.0961 0.8280; 0.3141 0.0893 0.5744; 0.4303 0.0885 0.3213; 0.2936 0.0879 0.0723; 0.1256 0.8821 0.8715; 0.1301 0.8964 0.6249; 0.1156 0.8920 0.3772; 0.1414 0.8786 0.1326; 0.1873 0.6576 0.8187; 0.0680 0.6584 0.5738; 0.1844 0.6558 0.3244; 0.0729 0.6453 0.0770; 0.1242 0.3946 0.8748; 0.1347 0.3923 0.6240; 0.1183 0.3988 0.3761; 0.1302 0.3545 0.1221; 0.1671 0.1486 0.8391; 0.0655 0.1623 0.5598; 0.1788 0.1577 0.3177"}}, "notes_on_the_results": {"doubts": ["In every method the tetragonal cell has distorted with the cell's own period, and only 27 to 34% of the Hf and Zr that could have eight bonds keep them. That can halve its permittivity."]}, "run_times": ["one phase's search with PET-MAD, and its r²SCAN+rVV10 relaxations in our DFT code, 6 runs (95 atoms): 795 to 3,769 s each on 8 vCPUs (AMD EPYC).", "r²SCAN+rVV10 relaxations and responses to fields and strains, for 3 phases, in our DFT code (95 atoms): 5,994 s on 16 vCPUs (AMD EPYC).", "the phases relaxed again in r²SCAN, in our DFT code, with steps from PET-MAD (95 atoms): 276 s on 8 vCPUs (AMD EPYC).", "r²SCAN relaxations and responses to fields and strains, for 3 phases, in our DFT code (95 atoms): 2,435 s on 16 vCPUs (AMD EPYC).", "the phases relaxed again in PBEsol, in our DFT code, with steps from PET-MAD (95 atoms): 213 s on 8 vCPUs (AMD EPYC).", "PBEsol relaxations and responses to fields and strains, for 3 phases, in our DFT code (95 atoms): 2,012 s on 16 vCPUs (AMD EPYC).", "the phases relaxed again in LDA, in our DFT code, with steps from PET-MAD (95 atoms): 263 s on 8 vCPUs (AMD EPYC).", "LDA relaxations and responses to fields and strains, for 3 phases, in our DFT code (95 atoms): 1,717 s on 16 vCPUs (AMD EPYC).", "HSE06 relaxations and responses to fields and strains, for 3 phases, in our DFT code (95 atoms): 547 s on one H200."]}